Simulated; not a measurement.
{"fragment": "N", "formula": "N", "covered_by": "B*, 26 in the cell, or 23.2 a nm²", "face": "Mo(110)", "about": "Part of a network of reactions for the thermal atomic layer deposition of Mo on itself. The slab was cut from the crystal at rev-vdW-DF2's lattice (a = 3.149 Å), and is 6.7 Å thick, with its lowest 50% of atoms held. In rev-vdW-DF2's tests of this slab with Cl, CO and an adatom, a finer k-mesh than the energies' moved an energy of adsorption by up to 0.03 eV (1.5%), a wider cell (where the site was the same) by 0.02 eV (0.8%), and more held layers by 0.02 eV (0.9%), where the percentages are of those energies' mean size. ", "method": "Plane-wave PAW DFT in our DFT code. rev-vdW-DF2 made the structures and vibrations, from starts that learned potentials proposed, and r²SCAN+rVV10, optB88-vdW and RPBE are single points on those structures. optB88-vdW is close kin to rev-vdW-DF2, so their agreement shows little. RPBE has no dispersion, so it binds large fragments too weakly, to the slab and to each other. A star marks what is adsorbed. Energies are electronic, with no zero-point energy unless they say so. PET-MAD ran with D3 dispersion. The slab is Mo64, with its lowest 32 atoms held, in a cell of 1.12 nm² by 22.5 Å, with a dipole correction. Its k-mesh is 2×2 shifted for structures and 3×3 for energies, which are extrapolated from a Gaussian smearing of 0.2 eV. Each energy had a search for lower electronic states. rev-vdW-DF2's also tested for a magnet, and the other methods have spin only where it found one. In a bond or a structure the slab's atoms are marked (s) and the layer's (l), and z is from the slab's highest atom under the layer alone. Atoms count as bonded within 1.22 times the sum of their covalent radii plus 0.1 Å, and hollows of different stacking aren't told apart. Wavenumbers are with the slab held still, so by the reduced mass the stretch of a bond to one of its atoms is too low, by up to about half where that atom is much the lighter. The layer is held still too, so the stretch of a heavy atom's bond to one of its light atoms can be several times too low. The layer serves as the surface. Its atoms stay near their places in the lowest arrangement found in which all touch the slab, and none of the slab's moves by over about 1.8 Å. Each energy is taken against that layer alone. Whatever the equation names is added to the whole layer. Whether such a layer would form, or last at a process's temperature, isn't tested here.", "the_layer_alone_in_rev-vdW-DF2": {"copies_by_their_bonds": {"B to 3 Mo": 22, "B to 4 Mo": 4}, "contacts_of_bonding_length_between_copies": {"B–B": 40}}, "known_errors": ["Against 9 binding energies of H, O and small molecules on Ru, Rh and Ir, derived from measurements, the mean absolute error was 0.33 eV (29% of the mean size) in rev-vdW-DF2, 0.49 (43%) in r²SCAN+rVV10, 0.33 (29%) in optB88-vdW and 0.29 (25%) in RPBE. In rev-vdW-DF2, all of them were too strong. RPBE's error is mostly that of NH₃ and two alkanes, which it binds too weakly or not at all. In rev-vdW-DF2, 7 differences between them of over 0.2 eV (0.61 on average) were 25% off, and 100% had the right sign. So rev-vdW-DF2 missed our pass mark (0.2 eV and 25%, with differences under 50% off and 85% right in sign). Trends between faces are barely tested. No measured case had a halogen, a precursor or a large ligand, or was on Mo or a compound.", "That check is of clean faces. Among spectators only two values were checked, water's binding among O on Ru and CO's barrier to burning among O on Rh (with 0.44 of a layer, against the measured 0.5), and the mean absolute error was 0.18 eV (20% of the mean size) in rev-vdW-DF2, 0.33 (37%) in r²SCAN+rVV10, 0.18 (21%) in optB88-vdW and 0.27 (30%) in RPBE. These are too few for a pass.", "A lower arrangement may exist. A fragment that is no step's reactant has seldom had such a start.", "Of 161 random states and tops on covered faces, a search twice as long from another seed found one lower by over 0.1 eV for 29 (18%), by 1.12 eV at most, and only a higher one for 25. It found one for 1 of the 2 that had none.", "In 14 random cases with no spin in the narrower cells, VASP's r²SCAN+rVV10 gave the saddles' heights over their two ends within 0.008 eV of this program's on average (1.0% of their mean size), and 0.04 eV at worst."], "search": "The learned potential PET-MAD relaxed 32 starts. Another learned potential relaxed the lowest again, with more starts. DFT relaxed 2 of the proposed structures.", "reaction": "NH3(g) → N* + 1.5 H2(g)", "its_energy_eV": {"covered": {"rev-vdW-DF2": -0.49, "r²SCAN+rVV10": -0.35, "optB88-vdW": -0.65, "RPBE": 0.08, "range": "0.73 eV, 186% of their mean size (0.30 eV without RPBE)", "signs": "differ, but only by RPBE's"}, "clean": {"rev-vdW-DF2": -0.95, "r²SCAN+rVV10": -0.95, "optB88-vdW": -1.01, "RPBE": -0.59}}, "rise_from_the_clean_face_eV": {"rev-vdW-DF2": 0.46, "r²SCAN+rVV10": 0.6, "optB88-vdW": 0.36, "RPBE": 0.67, "range": "0.31 eV, 59% of their mean size (0.24 eV without RPBE)", "signs": "agree"}, "in_rev-vdW-DF2": {"bonded": "N to 2 B and 2 Mo", "bonded_on_the_clean_face": "N to 3 Mo", "bonds_to_the_slab_Å": {"N1–B(l)": [1.33, 1.42], "N1–Mo(s)": [2.17, 2.35]}, "bader_charge_e": -1.99, "work_function_eV": {"the_layer_alone": 5.95, "with_it": 5.83}, "structure_Å": "N1 0.00 0.00 1.68; Mo(s) 0.71 -1.36 -0.10; Mo(s) -0.14 1.24 -0.09; B(l) 1.30 0.54 1.83; B(l) -0.89 -0.98 1.67"}, "run_times": ["a search for a fragment's layers with the learned potential PET-MAD (90 atoms): 1,291 s on 16 vCPUs (AMD EPYC).", "anneals by molecular dynamics, and relaxations with a learned potential, and not DFT (90 atoms): 108 s on one shared H100.", "relaxations with a learned potential, and not DFT, 2 runs (90 to 91 atoms): 1 to 6 s each on one shared H100.", "rev-vdW-DF2 relaxation of a slab in our DFT code, 7 runs (90 to 91 atoms): 45 to 162 s each on 16 vCPUs (AMD EPYC, Intel Xeon).", "rev-vdW-DF2 single point on a slab in our DFT code, with a search for lower electronic states, 3 runs (90 to 91 atoms): 88 to 322 s each on 16 vCPUs (AMD EPYC, Intel Xeon).", "a search for a fragment's poses with the learned potential PET-MAD (91 atoms): 80 s on 16 vCPUs (Intel Xeon).", "r²SCAN+rVV10 single point on a slab in our DFT code, with a search for lower electronic states, 2 runs (90 to 91 atoms): 139 to 150 s each on 16 vCPUs (AMD EPYC).", "optB88-vdW single point on a slab in our DFT code, with a search for lower electronic states, 2 runs (90 to 91 atoms): 36 to 72 s each on 16 vCPUs (AMD EPYC, Intel Xeon).", "RPBE single point on a slab in our DFT code, with a search for lower electronic states, 2 runs (90 to 91 atoms): 36 to 41 s each on 16 vCPUs (AMD EPYC).", "rev-vdW-DF2 force constants of an adsorbate by finite differences in our DFT code (91 atoms): 170 s on 16 vCPUs (Intel Xeon)."]}